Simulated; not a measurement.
{"formula": "UAmO4", "space_group": "R-3m", "property": "effective masses", "method": {"name": "r²SCAN+U without spin–orbit coupling or phonons, as the bare bands' conductivity masses, averaged over each edge's carriers at 300 K", "program": "The DFT code and BoltzTraP2 26.3.1"}, "notes": ["A carrier's mass is the harmonic mean over directions.", "The distance to the next band is the least at one k-point, among the states within 0.1 eV of the edge.", "The masses are averaged over magnetic domains.", "A density-of-states mass is that of one band with both spins which would hold as many carriers.", "The moments are held in their order, which a real crystal may have lost at 300 K. Another order, even of nearly the same energy, can halve or double a heavy mass.", "These masses can depend strongly on the U, and with the same U two codes differed by a quarter in one of our tests. Real carriers in such a crystal may hop as small polarons, which are left out.", "In reality an actinide's 5f bands are much changed by spin–orbit coupling and by correlation, which are left out, so the figures for any edge that is made of them are only a rough guide.", "Coordinates of k are in the reciprocal axes of the conventional cell.", "The remaining notes are on the crystal's structure and ground state.", "Nearly all the compounds of Am from which the hull is built are copies of like elements' compounds, so a missing competing phase is likelier than usual.", "A partly filled 5f shell has several states in r²SCAN, and a calculation can end in one that is up to 0.1 eV per atom above the lowest, with another gap and another ranking of the magnetic orders. In our tests against measurement, r²SCAN bound trivalent americium too weakly, by about 0.8 eV for each Am atom, and tetravalent by 0.4. So it can make americium divalent where it really isn't.", "The ground state's moments on uranium and americium are the spins alone, without the orbital moments that spin–orbit coupling brings. The real moments on uranium and americium, and their order, may be quite different, or they may vanish.", "An order of f orbitals can distort a crystal far more here than it really does.", "r²SCAN puts the filled 5f levels of americium too high and the empty ones too low, so the real gap may be much wider than r²SCAN's, as it was by 1.5 to 2 eV in our tests of three dioxides.", "The ground state's two gaps alone don't show whether spin–orbit coupling has inverted the bands.", "With spin–orbit coupling a gap in r²SCAN+U is usually too narrow, unless the bands are inverted, so it needn't be nearer the real one than the gap without.", "r²SCAN+U can choose the wrong magnetic order, or give one to a crystal that really has none."], "caution": "Some of these results are doubtful; see the notes after them.", "structure": {"cell": {"a": 3.911, "c": 18.217}, "sites": [["U", "3a", 0, 0, 0], ["Am", "3b", 0, 0, 0.5], ["O", "6c", 0, 0, 0.1174], ["O", "6c", 0, 0, 0.3674]], "relaxed_in": "r²SCAN+U (U = 1 eV on uranium)", "starting_structure": "a guess, made by putting other elements into another crystal's structure, with its cell estimated from like compounds, by learned potentials and a fit to DFT's volumes"}, "values": {"electron_mass_mₑ": 4.3, "electron_masses_by_direction_mₑ": {"in the ab plane": 3.2, "along c": 12}, "electron_density_of_states_mass_mₑ": 4.6, "effective_density_of_conduction_states_at_300_K_per_cm3": 2.5e+20, "conduction_bottom_at": "zone-boundary point k = (0.5, 0, 0.5)", "distance_to_the_next_conduction_band_of_its_spin_eV": 0.03, "distance_to_the_conduction_bottom_of_the_other_spin_eV": 0.54, "hole_mass_mₑ": 3.4, "hole_masses_by_direction_mₑ": {"in the ab plane": 2.6, "along c": 8.8}, "hole_density_of_states_mass_mₑ": 3.4, "effective_density_of_valence_states_at_300_K_per_cm3": 1.6e+20, "valence_top_at": "zone-boundary point k = (0, 0, 1.5)", "distance_to_the_next_valence_band_of_its_spin_eV": 0.0, "distance_to_the_valence_top_of_the_other_spin_eV": 2.47}, "ground_state": {"method": "r²SCAN+U", "program": "dft", "energy_above_hull_meV_per_atom": 0, "magnetic_order": "ferromagnetic"}, "notes_on_the_results": {"notes": ["Spin–orbit coupling, which is left out, takes much of r²SCAN+U's gap, so the real masses may be far from these, and even several times lighter.", "HSE06 puts the valence top at Γ, so the holes' masses may differ from these.", "The gap of these bands, 0.61 eV, is well under HSE06's, 1.98, so their edges may be other states than the real ones, or have other shapes.", "The remaining notes are on the crystal's structure and ground state.", "One compound that might be among its lowest competing phases, U₉AmO₂₀ (structure by analogy, space group P-1, with 30 atoms in its primitive cell), went uncalculated, so the energy above the hull may be too low.", "An order of the f orbitals strains the crystal by up to 1.8% and shifts atoms by up to 0.02 Å, which is averaged out in the structure that is given."], "on_the_method": {"known_error": "We have no test on magnets or on bands as narrow as its electrons' and holes', whose masses depend strongly on the functional and the U, and whose real carriers often hop as small polarons."}}, "run_times": {"this_property": ["r²SCAN+U single point with band energies, 5 runs (6 atoms, 512 k-points, spin-polarised): from 14 s (bands at 267 k-points) to 36 s (bands at 292 k-points) on 16 vCPUs, summing to 1.7 min.", "BoltzTraP2, band interpolation and Boltzmann transport (6 atoms, 7 bands, 718 irreducible k-points): 22 s on 4 vCPUs (AMD EPYC).", "Together these used 29 vCPU-minutes."]}}